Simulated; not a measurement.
{"formula": "Cu2CdGeSe3S", "space_group": "Cm", "property": "point defect", "of": {"defect": "N on S's site"}, "method": {"name": "DD-RSH-CAM supercell at one k-point, with the atoms held where r²SCAN left them after a search in PBEsol, and corrected for its size", "program": "VASP 6.6.1, with our DFT code for the band gap and the permittivities, and pydefect 0.10.1 for the correction", "known_error": "Four deep acceptors' levels were 0.4 to 1.2 eV deeper than measured."}, "notes": ["Those differ slightly, which adds to the error of any difference between the runs, and can by itself fail a check.", "Only the nearest neighbours are listed, so longer bonds may be left out.", "The remaining notes are on the crystal's structure and ground state.", "r²SCAN puts Cu's and Ag's filled d levels too high, so such a compound's gap is typically 0.6 to 1.1 eV too narrow, and can close."], "caution": "Some of these results are doubtful; see the notes after them.", "structure": {"cell": {"a": 8.054, "b": 8.074, "c": 6.76, "beta": 126.05}, "sites": [["Cu", "4b", 0, 0.2356, 0], ["Cd", "2a", 0.4869, 0, 0.4781], ["Ge", "2a", 0.9993, 0, 0.4831], ["Se", "2a", 0.6307, 0, 0.2102], ["Se", "4b", 0.1311, 0.2315, 0.757], ["S", "2a", 0.0929, 0, 0.2239]], "relaxed_in": "r²SCAN", "starting_structure": "a calculated one from the Open Quantum Materials Database"}, "values": {"host_band_gap_eV": 1.39, "stable_charges": [0, -1], "transition_levels": [{"charges": "0/-1", "above_valence_band_eV": 0.85, "below_conduction_band_eV": 0.55}]}, "ground_state": {"method": "r²SCAN", "program": "our DFT code", "energy_above_hull_meV_per_atom": 9, "magnetic_order": "none"}, "notes_on_the_results": {"notes": ["Charges from +1 to −1 were calculated, in a supercell of 48 atoms whose images lie 10.5 Å apart. There, at one mean-value k-point, away from Γ, VASP relaxed ten defect structures with PBEsol, and then, with r²SCAN, the best at each charge that the defect held. A relaxation stops, often at its first step in the second functional, once it is predicted to gain under 4 meV more in the first or 8 meV in the second, and that gain is counted. One that runs out of steps may have up to 50 meV left. The size correction (after Kumagai and Oba) uses a static permittivity of 11.6 to 12.0 by axis, from our DFT code's perturbation theory with r²SCAN. That functional gives this crystal a direct gap of only 0.30 eV, so the permittivity is a rough one, from a coarse k-mesh that avoids the points of high symmetry.", "VASP then ran DD-RSH-CAM on two of the defect's structures and on the perfect cell, with the atoms held. Those are the states that were stable in r²SCAN or might become so, and the hybrid hasn't tested any other charge. The valence-band top is the perfect cell's highest level, moved by r²SCAN's step from its k-point to the true top, and the gap of 1.4 eV is DD-RSH-CAM's by our DFT code. DD-RSH-CAM's share of exact exchange falls from 100% at short range to 9% at long range, which is the inverse of the crystal's electronic permittivity, and is half way between at 0.4 Å. In our tests DD-RSH-CAM gives Cu₂O its measured gap, but makes those of CuCl, CuBr and CuI 0.5 to 0.8 eV too wide.", "As the Fermi level rises through the gap, the defect's charge goes from 0 to −1. (0/−1) lies 0.85 eV above the valence-band top and 0.55 eV below the conduction-band bottom. No positive state was found to be stable in the gap.", "Counting from the valence-band top, the study from r²SCAN's energies, in HSE06's gap of 1.0 eV, has (0/−1) shallow, about 0.043 eV from the valence-band top by a hydrogen-like model.", "At a charge of −1, it has 1 Ge at 1.83 Å, 2 Cu at 1.96 Å and 1 Cd at 2.23 Å, where S had 2 Cu at 2.27 Å, 1 Ge at 2.28 Å and 1 Cd at 2.57 Å. At a charge of 0, with one unpaired electron and 88% of the atoms' spin on one Cu, it has 1 Ge at 1.84 Å, 2 Cu at 1.95 Å and 1 Cd at 2.23 Å, where S had 2 Cu at 2.27 Å, 1 Ge at 2.28 Å and 1 Cd at 2.57 Å.", "At a charge of −1, DD-RSH-CAM leaves a force of 1.2 eV/Å, net of any in the perfect cell, on an atom, so that state might gain up to some tenths of an eV by relaxing."]}, "run_times": {"this_property": ["Our DFT code, r²SCAN DFPT permittivity and Born charges with their ground state (8 atoms, 245 k-points, 1,215-point k-mesh for the density and further k-points of its own for the field's response): 3.1 min on 16 vCPUs (AMD EPYC).", "Our DFT code, RPA@r²SCAN dielectric matrix at one q-point with its ground state (8 atoms, 4 k-points, 741 empty bands, 150 eV screening cutoff): 42 s on 16 vCPUs (AMD EPYC).", "Our DFT code, DD-RSH-CAM single point (8 atoms, 80 k-points): 2.3 min on 16 vCPUs (AMD EPYC).", "Our DFT code, DD-RSH-CAM's screened stand-in single point with band energies (8 atoms, 80 k-points, bands at 1 k-point): 1.9 min on 16 vCPUs (AMD EPYC).", "Our DFT code, r²SCAN single point (8 atoms, 60 k-points): 16 s on 4 vCPUs (Intel Xeon Platinum 8175M).", "Our DFT code, HSE06 single point with band energies (8 atoms, 80 k-points, bands at 1 k-point): 80 s on 16 vCPUs (AMD EPYC).", "Our DFT code, r²SCAN single point with band energies (8 atoms, 5×5×5 k-mesh, bands at 4 k-points): 15 s on 4 vCPUs (AMD EPYC).", "Our DFT code, r²SCAN DFPT permittivity and Born charges with their ground state (8 atoms, 48 k-points): 2.5 min on 16 vCPUs (AMD EPYC).", "Our DFT code, r²SCAN DFPT Γ-point phonons with their ground state (8 atoms, 48 k-points): 15 min on 16 vCPUs (AMD EPYC).", "pydefect, finite-size charge corrections, 10 runs: 2 s each on 4 vCPUs, summing to 20 s.", "Its runs, timed or not, include those on the perfect crystal, and the semilocal search for the defect's structures."]}}